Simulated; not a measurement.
{"formula": "Yb3SiO", "space_group": "Pnma", "property": "band gap", "method": {"name": "HSE06, without phonons or spin–orbit coupling, but for the values that name the coupling", "program": "dft", "known_error": "In our tests HSE06 closed several narrow gaps, of up to 0.3 eV, and an optical one of 0.75 eV. A zero can also be false where the real crystal has a lower symmetry."}, "notes": ["The calculation keeps the crystal's symmetry, so it could miss a gap that needs orbitals or charges to order, or atoms to pair.", "The change that spin–orbit coupling makes to the gap is from HSE06 made self-consistent with it.", "The remaining notes are on the crystal's structure and ground state.", "r²SCAN binds trivalent Yb too weakly, by about 0.6 eV for each Yb atom beyond its usual error, and divalent YbCl₂ by 0.4, in our tests against measurement."], "caution": "The crystal's structure or ground state is in some doubt; see the notes after the results.", "values": {"band_gap_eV": 0.0, "band_gap_with_spin_orbit_eV": 0.0}, "structure": {"cell": {"a": 6.568, "b": 9.365, "c": 6.519}, "sites": [["Yb", "4c", 0.0062, 0.25, 0.048], ["Yb", "8d", 0.2094, 0.0245, 0.7091], ["Si", "4c", 0.4718, 0.25, 0.9923], ["O", "4a", 0, 0, 0]], "relaxed_in": "r²SCAN", "starting_structure": "a calculated one from the Materials Project"}, "ground_state": {"method": "r²SCAN", "program": "dft", "energy_above_hull_meV_per_atom": 0, "band_gap_eV": 0.0, "band_gap_with_spin_orbit_eV": 0.0, "magnetic_order": "none"}, "notes_on_the_results": {"notes": ["The bands touch, cross or nearly do, so any gap is under 0.05 eV.", "The band edges aren't followed once the gap has closed, so how far the bands overlap or have crossed is unknown.", "With the coupling, the bands touch or nearly do, so any gap is under 0.05 eV.", "The remaining notes are on the crystal's structure and ground state.", "r²SCAN puts ytterbium's filled 4f states too high, which often closes a gap. In that functional the crystal's electrons nearly fill whole bands, so the real one may well be a semiconductor.", "Spin–orbit coupling takes the ground state's density of states at the Fermi level from 0.35 to 5.04 per eV per atom. So large a change may come from a sharp peak, and is then unreliable."]}, "run_times": {"this_property": ["HSE06 single point with band energies, 3 runs (20 atoms, 32 k-points, bands at 4 k-points): 4.8 to 7.7 min each on 16 vCPUs (AMD EPYC), summing to 19 min.", "r²SCAN+SOC single point with band energies (20 atoms, 72 k-points, with a search for the band edges over many further k-points): 49 s on 16 vCPUs (AMD EPYC).", "HSE06+SOC single point with band energies (20 atoms, 32 k-points, bands at 4 k-points): 13 h on 8 vCPUs (AMD EPYC).", "Together these used 108 vCPU-hours."]}}